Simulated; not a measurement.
{"formula": "Cu3Fe2(SeO3)6", "space_group": "P2_1/c", "property": "Bader charges", "method": {"name": "r²SCAN+U (U = 3 eV on Cu and 2.5 eV on Fe), with Bader's analysis of the density", "program": "our DFT code", "known_error": "In our tests on over 100 crystals, our DFT code's and VASP's mean charges of an element differed by 0.01 e in the median, and by about 0.3 e at most, in perchlorates, where our DFT code's match a calculation with all the electrons."}, "notes": ["A Bader charge is not an oxidation state: in a salt it's usually smaller, and in an alloy it also counts how the atoms share the space.", "Our own script averages the atoms' charges, and gives any maximum of the density on a bond between two like atoms of a non-metal or metalloid to those atoms.", "The remaining notes are on the crystal's structure and ground state.", "A real form can lie above another if it is made at high pressure or temperature. DFT can also misrank two forms, as r²SCAN puts rutile above anatase, and hcp Co above bcc.", "In our tests on ten oxides and oxychlorides of divalent Cu, the gap in r²SCAN with a U missed measured ones by 0.4 eV on average, and was from 1.0 too narrow to 0.4 too wide.", "r²SCAN+U can choose the wrong magnetic order, or give one to a crystal that really has none.", "Where Cu is beyond divalent, the gap and the moments can be false: r²SCAN with a U gave both to LaCuO₃, whose films are paramagnetic metals (Wang et al., arXiv:2504.07369, 2025)."], "caution": "The crystal's structure or ground state is in some doubt; see the notes after the results.", "values": {"mean_charges_e": {"Cu": 1.3, "Fe": 1.99, "Se": 2.1, "O": -1.14}, "mean_basin_volumes_Å3": {"Cu": 10.1, "Fe": 7.7, "Se": 15.6, "O": 13.9}}, "structure": {"cell": {"a": 5.409, "b": 18.953, "c": 9.147, "beta": 123.76}, "sites": [["Cu", "2a", 0, 0, 0], ["Cu", "4e", 0.2906, 0.0094, 0.6803], ["Fe", "4e", 0.2699, 0.1567, 0.2404], ["Se", "4e", 0.039, 0.7212, 0.0604], ["Se", "4e", 0.2392, 0.5966, 0.8593], ["Se", "4e", 0.4277, 0.6163, 0.4741], ["O", "4e", 0.0157, 0.7141, 0.2391], ["O", "4e", 0.07, 0.1934, 0.9936], ["O", "4e", 0.0781, 0.578, 0.3873], ["O", "4e", 0.1282, 0.5386, 0.9569], ["O", "4e", 0.2982, 0.5392, 0.7355], ["O", "4e", 0.3288, 0.0562, 0.8783], ["O", "4e", 0.4057, 0.1093, 0.4712], ["O", "4e", 0.4141, 0.7299, 0.1612], ["O", "4e", 0.4778, 0.5933, 0.3093]], "relaxed_in": "r²SCAN+U (U = 3 eV on Cu and 2.5 eV on Fe)", "starting_structure": "a measured one from the Crystallography Open Database"}, "ground_state": {"method": "r²SCAN+U", "program": "our DFT code", "energy_above_hull_meV_per_atom": 6, "magnetic_order": "antiferromagnetic"}, "notes_on_the_results": {"notes": ["The remaining notes are on the crystal's structure and ground state.", "The crystal lies 6 meV per atom above another structure of this formula, a measured one (COD 1558109) in space group P2_1/c too but with its atoms arranged differently."]}, "run_times": {"this_property": ["Our DFT code, r²SCAN+U single point with Bader charges (116 atoms, 24 k-points, spin-polarised): 20 min on 32 vCPUs (AMD EPYC)."]}}